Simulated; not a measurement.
{"formula": "Ag2CuAsS4", "space_group": "I-4", "property": "dielectric response", "method": {"name": "r²SCAN perturbation theory, at 0 K", "program": "dft"}, "notes": ["In our tests on crystals that have gaps under 1.5 eV and no Pb or Bi, the electronic permittivity was up to 40% off.", "Our six compounds of Cu had electronic permittivities 15 to 38% too high.", "The indices and the reflectance, at normal incidence, hold well below the gap and above the vibrations, and the polarisability is by Clausius and Mossotti's relation. A single permittivity is a mean over directions, and the single index and the reflectance follow from the mean electronic permittivity. The principal indices are listed lowest first, and the birefringence is their spread.", "Tensors have x along a and y in the plane of a and b, and a Born tensor is that of the atom at its site's listed position, with a row for each direction of the field. An element's sites are numbered in the structure's order.", "The listed frequencies are harmonic, at Γ and transverse, with each degenerate set given once. Stability away from Γ wasn't calculated.", "The static permittivity is for a cell that keeps its shape, so it leaves out any part from a piezoelectric strain.", "The remaining notes are on the crystal's structure and ground state.", "r²SCAN puts Cu's and Ag's filled d levels too high, so such a compound's gap is typically 0.6 to 1.1 eV too narrow, and can close."], "caution": "Some of these results are doubtful; see the notes after them.", "structure": {"cell": {"a": 5.696, "c": 10.343}, "sites": [["Ag", "2a", 0, 0, 0], ["Ag", "2c", 0, 0.5, 0.25], ["Cu", "2b", 0, 0, 0.5], ["As", "2d", 0, 0.5, 0.75], ["S", "8g", 0.2045, 0.2574, 0.6251]], "relaxed_in": "r²SCAN", "starting_structure": "a calculated one from the Alexandria database"}, "values": {"static_permittivity": 12.5, "electronic_permittivity": 9.96, "ionic_permittivity": 2.49, "refractive_index": 3.16, "principal_refractive_indices": [3.124, 3.124, 3.219], "birefringence": 0.095, "reflectance_below_the_gap": 0.269, "electronic_polarisability_Å3_per_formula_unit": 30.0, "static_permittivity_tensor": [[12.5, 0, 0], [0, 12.5, 0], [0, 0, 12.3]], "electronic_permittivity_tensor": [[9.76, 0, 0], [0, 9.76, 0], [0, 0, 10.4]], "born_charges_e": [{"site": "Ag1", "mean": 1.13, "tensor": [[1.17, -0.24, 0], [0.24, 1.17, 0], [0, 0, 1.05]]}, {"site": "Ag2", "mean": 1.13, "tensor": [[1.31, 0.06, 0], [-0.06, 1.31, 0], [0, 0, 0.77]]}, {"site": "Cu", "mean": 0.8, "tensor": [[0.87, 0.74, 0], [-0.74, 0.87, 0], [0, 0, 0.66]]}, {"site": "As", "mean": 2.93, "tensor": [[2.83, 0.18, 0], [-0.18, 2.83, 0], [0, 0, 3.11]]}, {"site": "S", "mean": -1.5, "tensor": [[-1.67, 0.42, 0.36], [0.79, -1.42, -0.25], [0.68, -0.31, -1.4]]}], "infrared_active_frequencies_cm-1": [20, 51, 62, 86, 133, 149, 214, 218, 251, 292, 347, 350], "permittivity_that_each_adds": [0.15, 0.03, 0.03, 0.26, 0.35, 0.15, 0.14, 0.16, 0.43, 0.03, 0.49, 0.26], "other_optical_frequencies_cm-1": [234, 266, 327], "highest_polar_longitudinal_frequency_cm-1": 363}, "ground_state": {"method": "r²SCAN", "program": "dft", "energy_above_hull_meV_per_atom": 13, "magnetic_order": "none"}, "notes_on_the_results": {"notes": ["The k-mesh may be coarse for the vibrations. It wasn't refined further, since a small error in their forces would change the static permittivity by under 4%.", "The least direct gap is only 0.60 eV in r²SCAN, whose gaps are usually too narrow, so the electronic permittivity and the figures that follow from it may be too large. In our tests r²SCAN's ε∞ was 7% above measurement in GaAs, but 29% in Cu₂O, whose band edge has d states.", "Of the 2.49 that the ions add to the mean permittivity, 0.49 comes from the vibration at 347 cm⁻¹ (kinetic energy 69% S and 31% As), 0.43 from that at 251 cm⁻¹ (75% S and 14% Cu) and 0.35 from that at 133 cm⁻¹ (27% Ag, 27% Cu, 25% As and 21% S). The lowest vibration that adds 0.1 or more is at 20 cm⁻¹ (76% Ag and 15% S), and adds 0.15. The polar vibrations' mean frequency, weighted by what each adds and taken over inverse squares, is 72 cm⁻¹.", "The lowest optical vibration's kinetic energy is 76% Ag and 15% S, and the highest one's 67% S and 32% As.", "The lowest vibration at Γ, at 20 cm⁻¹, is too near zero to tell whether the crystal would distort."], "on_the_method": {"known_error": "In our tests against measurements, in r²SCAN, electronic permittivities over 5, in transition metals' compounds, were typically 16% too high (12 crystals), and static ones under 20 in those compounds were 13% off (10, mostly measured at room temperature)."}}, "run_times": {"this_property": ["r²SCAN DFPT Γ-point phonons, permittivity and Born charges with their ground state (8 atoms, 245 k-points, 9×9×9 k-mesh for the density and further k-points of its own for the field's response): 2.0 min on 16 vCPUs (AMD EPYC)."]}}